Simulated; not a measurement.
{"formula": "Yb4Ge3O9F6", "space_group": "Cmcm", "property": "effective masses", "method": {"name": "r²SCAN without spin–orbit coupling or phonons, as the bare bands' conductivity masses, averaged over each edge's carriers at 300 K", "program": "The DFT code and BoltzTraP2 26.3.1"}, "notes": ["A carrier's mass is the harmonic mean over directions.", "The distance to the next band is the least at one k-point, among the states within 0.1 eV of the edge.", "A density-of-states mass is that of one band with both spins which would hold as many carriers.", "Spin–orbit coupling on its heavy atoms can change the masses markedly.", "The moments are held in their order, which a real crystal may have lost at 300 K. Another order, even of nearly the same energy, can halve or double a heavy mass.", "Values are capped at 50 mₑ. A heavier mass is only rough, and the interpolation's noise can make it far too light.", "Coordinates of k are in the reciprocal axes of the conventional cell.", "The remaining notes are on the crystal's structure and ground state.", "r²SCAN binds trivalent Yb too weakly, by about 0.6 eV for each Yb atom beyond its usual error, and divalent YbCl₂ by 0.4, in our tests against measurement. It also puts Yb's filled 4f levels too high, which narrows the gap of a compound of divalent Yb or closes it.", "Beside the open 4f shell of trivalent Ce, Eu or Yb, the gap in r²SCAN usually opens at the 4f levels, and was 4 to 8 times too narrow in our tests on five oxides.", "With spin–orbit coupling a gap in r²SCAN is usually too narrow, so it needn't be nearer the real one than the gap without.", "r²SCAN can choose the wrong magnetic order, or give one to a crystal that really has none."], "caution": "Some of these results are doubtful; see the notes after them.", "structure": {"cell": {"a": 14.775, "b": 10.664, "c": 7.008}, "sites": [["Yb", "8g", 0.1282, 0.2079, 0.25], ["Yb", "8g", 0.1454, 0.562, 0.25], ["Ge", "4a", 0, 0, 0], ["Ge", "8g", 0.1565, 0.8812, 0.25], ["O", "4c", 0, 0.0576, 0.25], ["O", "8g", 0.2109, 0.025, 0.25], ["O", "8g", 0.2203, 0.7451, 0.25], ["O", "16h", 0.0892, 0.1259, 0.5418], ["F", "4c", 0, 0.3054, 0.25], ["F", "4c", 0, 0.5919, 0.25], ["F", "16h", 0.1422, 0.3879, 0.0615]], "relaxed_in": "r²SCAN", "starting_structure": "a calculated one from the Materials Project"}, "values": {"electron_mass_mₑ": "over 50", "electron_masses_by_direction_mₑ": {"along a": "over 50", "along b": "over 50", "along c": "over 50"}, "electron_density_of_states_mass_mₑ": 21, "effective_density_of_conduction_states_at_300_K_per_cm3": 2.4e+21, "conduction_bottom_at": "zone-boundary point k = (1, 0, 0)", "distance_to_the_next_conduction_band_of_its_spin_eV": 0.0, "distance_to_the_conduction_bottom_of_the_other_spin_eV": 3.78, "hole_mass_mₑ": "over 50", "hole_masses_by_direction_mₑ": {"along a": 38, "along c": "over 50", "along b": "over 50"}, "hole_density_of_states_mass_mₑ": 14, "effective_density_of_valence_states_at_300_K_per_cm3": 1.3e+21, "valence_top_at": "near k = (1, 0, 0.34)", "distance_to_the_next_valence_band_of_its_spin_eV": 0.0, "distance_to_the_valence_top_of_the_other_spin_eV": 0.18}, "ground_state": {"method": "r²SCAN", "program": "dft", "energy_above_hull_meV_per_atom": 0, "magnetic_order": "ferromagnetic", "kind_of_order_is_decided_in_this_method": false}, "notes_on_the_results": {"notes": ["Electrons, whose edge lies at the zone-boundary point k = (1, 0, 0): 220 mₑ along a, 400 along b and 580 along c, with a harmonic mean of 340. Their density-of-states mass, that of one band with both spins which would hold as many carriers as all their valleys do, is 21.1 mₑ. Two bands of one spin meet at the edge, to within 5 meV. The other spin's edge lies about 3.78 eV higher.", "The valence band comes within 0.02 eV of its top at the zone-boundary point k = (1, 0, 0) too.", "Holes, whose edge lies at a point near k = (1, 0, 0.34): 37.9 mₑ along a, 53 along c and 82 along b, with a harmonic mean of 52. Their band comes within 0.02 eV of that edge at the zone-boundary point k = (1, 0, 0), where the gap counts as direct. Their density-of-states mass, that of one band with both spins which would hold as many carriers as all their valleys do, is 14.0 mₑ. At the edge's own wavevector, the next band of its spin lies 0.02 eV lower. Among the states within 0.1 eV of the edge, that vertical distance falls to zero. The other spin's edge lies about 0.18 eV lower.", "HSE06 puts the conduction bottom at Γ, so the electrons' masses may differ from these.", "HSE06 puts the valence top at Γ, so the holes' masses may differ from these.", "The gap of these bands, 0.85 eV, is well under HSE06's, 4.60, so their edges may be other states than the real ones, or have other shapes.", "The remaining notes are on the crystal's structure and ground state.", "The magnetic order is undecided, since the lowest states are too close to rank with confidence.", "The gap depends on the order: in r²SCAN and on the same k-points, another state, with opposed spins and no net moment, has a gap that is 0.10 eV wider.", "The ground state's band edges weren't searched for again with spin–orbit coupling, so its gap with that may be too wide."], "on_the_method": {"known_error": "We have no test on magnets or on bands as narrow as its electrons' and holes', whose masses depend strongly on the functional, and whose real carriers often hop as small polarons."}}, "run_times": {"this_property": ["r²SCAN single point with band energies, 9 runs (44 atoms, 72 k-points, spin-polarised): from 38 s (bands at 1 k-point) to 3.0 min (bands at 104 k-points) on 16 vCPUs (AMD EPYC), summing to 17 min.", "BoltzTraP2, band interpolation and Boltzmann transport (44 atoms, 40 bands, 58 irreducible k-points): 6 s on 4 vCPUs (AMD EPYC).", "Together these used 4.6 vCPU-hours."]}}